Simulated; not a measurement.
{"formula": "PbWO4", "space_group": "I4_1/a", "property": "relaxed structure and ground state", "method": {"name": "LDA", "program": "dft", "in_general": "The crystal is relaxed with density functional theory in a plane-wave PAW code, using LDA, the local density approximation, with spin. DFT starts from a learned potential's guess (PET-MAD or PET-OMat) where that lies near the starting structure, and from the starting structure too where the guess goes far. A few collinear magnetic orders are tried wherever a moment survives, and the relaxation keeps the starting symmetry unless such an order lowers it. All this is at 0 K, for perfectly ordered crystals, without zero-point energy, spin–orbit coupling, a Hubbard U or long-range dispersion forces.", "caveats": ["Spin–orbit coupling, which is left out, may narrow this gap. In our tests on 186 insulators with lead, pooled over methods from PBE and r²SCAN to hybrids and G₀W₀, it took 0.3 eV off the gap in the median, and up to 1.4.", "Its PAW files were made for PBE, and in tests two programs' LDA formation energies typically differed by 0.01 eV per atom, and by 0.02 in oxides."]}, "values": {"volume_Å3_per_atom": 14.17, "density_g_per_cm3": 8.89, "formation_energy_eV_per_atom": -2.156, "band_gap_eV": 2.96, "least_direct_gap_eV": 3.11, "magnetic_order": "none"}, "structure": {"origin_choice": 2, "cell": {"a": 5.399, "c": 11.668}, "sites": [["Pb", "4a", 0, 0.25, 0.125], ["W", "4b", 0, 0.25, 0.625], ["O", "16f", 0.1505, 0.0198, 0.7097]], "relaxed_in": "LDA", "starting_structure": "a measured one from the Crystallography Open Database", "before_relaxation": {"space_group": "I4_1/a", "origin_choice": 2, "cell": {"a": 5.432, "c": 12.048}, "sites": [["Pb", "4a", 0, 0.25, 0.125], ["W", "4b", 0, 0.25, 0.625], ["O", "16f", 0.1416, 0.0158, 0.7092]]}}, "measured": ["Measured at 290 K: a = 5.432 Å and c = 12.048 Å (Chipaux et al., Journal of Alloys and Compounds, 2001; COD 9009813). The relaxed volume is 4.3% smaller. In the measured cell, the relaxed fractional coordinates put every atom within 0.06 Å of its measured place."], "notes_on_the_results": {"notes": ["Relaxed PbWO₄: space group I4_1/a, 12 atoms in the primitive cell, 14.17 Å³ per atom, 8.89 g/cm³", "Neighbours: Pb has 8 O (4 at 2.55 and 4 at 2.58 Å) [PbO₈ triangular dodecahedron]. W has 4 O at 1.78 Å [WO₄ tetrahedron]. O has 1 W at 1.78 Å and 2 Pb at 2.55 and 2.58 Å. The shortest Pb–W distance is 3.82 Å, Pb–Pb 3.97 Å and W–W 3.97 Å.", "Formation energy: −2.156 eV per atom, from fcc Pb (space group Fm-3m), bcc W (space group Im-3m) and O₂ molecules.", "Magnetism: no moments survive from a start with parallel spins.", "Band gap (LDA): 2.96 eV, indirect, from a point near k = (0.37, 0.4, 0.01) to a point near k = (0.47, 0.01, 0). The least direct gap is 3.11 eV, at a point near k = (0.01, 0.46, 0). Spin–orbit coupling, which is left out, may narrow this gap. In our tests on 186 insulators with lead, pooled over methods from PBE and r²SCAN to hybrids and G₀W₀, it took 0.3 eV off the gap in the median, and up to 1.4. Here k is in the reciprocal axes of the conventional cell."]}, "run_times": {"this_calculation": ["LDA single point, 2 runs (12 atoms): 6 s (75 k-points, spin-polarised) and 13 s (245 k-points) on 4 vCPUs (Intel Xeon).", "LDA relaxation (12 atoms, 75 k-points, 7 steps): 50 s on 4 vCPUs (Intel Xeon).", "LDA single point with band energies, 3 runs (12 atoms, 75 k-points): from 4 s (bands at 15 k-points) to 9 s (bands at 82 k-points) on 4 vCPUs (Intel Xeon), summing to 18 s.", "Together these used 5.8 vCPU-minutes."]}}